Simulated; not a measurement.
{"formula": "CaLa3Ni8", "space_group": "R3m", "property": "plasma frequency and Fermi velocity", "method": {"name": "r²SCAN", "program": "The DFT code and BoltzTraP2 26.3.1", "known_error": "In our tests on 28 metals, its plasma frequencies missed the measured ones by 13% in the median and were mostly too high, most of all in the magnets Fe and FeSn, at 1.7 and 2.6 times the measured."}, "notes": ["BoltzTraP2 interpolated the bands from 826 irreducible k-points. The sums over the Fermi surface are at 300 K, without spin–orbit coupling. The plasma frequency is Drude's, unscreened. All electrons are taken to have one mean free path λ, which isn't calculated. Correlations that make electrons heavier are left out."], "values": {"plasma_frequency_eV": 2.57, "rms_fermi_velocity_1e5_m_per_s": 2.6, "resistivity_times_mean_free_path_1e-16_ohm_m2": 20.9, "lowest_plasma_frequency_eV": 2.54, "highest_plasma_frequency_eV": 2.58, "resistivity_times_mean_free_path_along_best_axis_1e-16_ohm_m2": 20.4, "resistivity_times_mean_free_path_along_worst_axis_1e-16_ohm_m2": 21.9}, "structure": {"cell": {"a": 5.125, "c": 25.197}, "sites": [["Ca", "3a", 0, 0, 0], ["La", "3a", 0, 0, 0.1233], ["La", "3a", 0, 0, 0.5022], ["La", "3a", 0, 0, 0.6288], ["Ni", "3a", 0, 0, 0.314], ["Ni", "3a", 0, 0, 0.8132], ["Ni", "9b", 0.1661, 0.8339, 0.3961], ["Ni", "9b", 0.1664, 0.8336, 0.8975]], "relaxed_in": "r²SCAN", "starting_structure": "a calculated one from the Alexandria database"}, "ground_state": {"method": "r²SCAN", "program": "dft", "energy_above_hull_meV_per_atom": 17, "magnetic_order": "none"}, "notes_on_the_results": {"notes": ["The plasma frequency is 2.58 eV in the ab plane and 2.54 along c, with a root mean square of 2.57. On their own k-mesh, these sums have 0.59 states per eV and atom at the Fermi level.", "The resistivity times λ is 20.4 × 10⁻¹⁶ Ω m² in the ab plane and 21.9 along c, with a harmonic mean of 20.9."]}, "run_times": {"this_property": ["r²SCAN single point with band energies (12 atoms, 256 k-points, bands at 58 k-points): 45 s on 4 vCPUs (AMD EPYC).", "r²SCAN single point with band energies, 6 runs (12 atoms, 256 k-points): from 14 s (bands at 132 k-points) to 58 s (bands at 826 k-points) on 16 vCPUs (AMD EPYC), summing to 3.6 min.", "BoltzTraP2, band interpolation and Boltzmann transport, 4 runs (12 atoms, 9 bands): from 3 s (58 irreducible k-points) to 6 s (826 irreducible k-points) on 4 vCPUs (Intel Xeon), summing to 15 s.", "Together these used 62 vCPU-minutes."]}}